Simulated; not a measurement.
{"formula": "Y8P3NTe4", "space_group": "R-3m", "property": "Bader charges", "method": {"name": "r²SCAN, with Bader's analysis of the density", "program": "our DFT code", "known_error": "In our tests on over 100 crystals, our DFT code's and VASP's mean charges of an element differed by 0.01 e in the median, and by about 0.3 e at most, in perchlorates, where our DFT code's match a calculation with all the electrons."}, "notes": ["Sites are numbered by element in the order of the structure's list, and are given only where an element's atoms differ by 0.05 e or more.", "A Bader charge is not an oxidation state: in a salt it's usually smaller, and in an alloy it also counts how the atoms share the space.", "Our own script averages the atoms' charges, and gives any maximum of the density on a bond between two like atoms of a non-metal or metalloid to those atoms.", "Electrons between the atoms, as in an electride, count as an atom's unless the density has a maximum there.", "The values leave out spin–orbit coupling."], "values": {"mean_charges_e": {"Y": 1.75, "P": -2.1, "N": -2.07, "Te": -1.4}, "charges_of_unlike_sites_e": {"Te1": -1.35, "Te2": -1.42}, "mean_basin_volumes_Å3": {"Y": 15.9, "P": 31.0, "N": 20.7, "Te": 38.8}}, "structure": {"cell": {"a": 8.084, "c": 21.01}, "sites": [["Y", "6c", 0, 0, 0.2365], ["Y", "18h", 0.1565, 0.8435, 0.5665], ["P", "9d", 0.5, 0, 0.5], ["N", "3b", 0, 0, 0.5], ["Te", "3a", 0, 0, 0], ["Te", "9e", 0.5, 0, 0]], "relaxed_in": "r²SCAN", "starting_structure": "a calculated one from the Alexandria database"}, "ground_state": {"method": "r²SCAN", "program": "our DFT code", "energy_above_hull_meV_per_atom": 88, "magnetic_order": "none"}, "run_times": {"this_property": ["Our DFT code, r²SCAN single point with Bader charges (16 atoms, 700 k-points): 30 s on 16 vCPUs (Intel Xeon)."]}}